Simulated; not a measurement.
{"formula": "Cu3TaTe2Se2", "space_group": "Cmm2", "property": "electric field gradients and quadrupole couplings", "method": {"name": "r²SCAN+rVV10", "program": "dft", "known_error": "In our tests on 74 crystals, 83 quadrupole couplings of various elements lay typically 10% from the measured ones, and within 25% four times in five, though small ones can be far off."}, "notes": ["The gradients are for atoms at rest. Vzz is the tensor's principal value of largest size. A coupling is the size of eQVzz/h, for the isotope's tabulated quadrupole moment Q (Stone, IAEA, INDC(NDS)-0833, 2021). A site's number counts its element's sites in the structure's order.", "Spin–orbit coupling is left out, which can move the gradients at and beside Ta and Te. In our tests it moved some heavy elements' by next to nothing, and Bi's in Bi₂Se₃ by over half.", "The remaining notes are on the crystal's structure and ground state.", "r²SCAN+rVV10 puts Cu's and Ag's filled d levels too high, so such a compound's gap is typically 0.6 to 1.1 eV too narrow, and can close."], "structure": {"cell": {"a": 8.081, "b": 8.254, "c": 5.738}, "sites": [["Cu", "2a", 0, 0, 0], ["Cu", "4c", 0.25, 0.25, 0.4886], ["Ta", "2a", 0, 0, 0.495], ["Te", "4d", 0.2685, 0, 0.7599], ["Se", "4e", 0, 0.2414, 0.2489]], "relaxed_in": "r²SCAN+rVV10", "starting_structure": "a calculated one from the Materials Project"}, "values": {"sites": {"Cu1": {"Vzz_1e21_V_per_m2": -1.75, "asymmetry": 0.04, "Vzz_axis": "along c", "isotope": "63Cu", "quadrupole_coupling_size_MHz": 9.31, "highest_NQR_line_MHz": 4.66}, "Cu2": {"Vzz_1e21_V_per_m2": -1.71, "asymmetry": 0.03, "Vzz_axis": "at 57° to its shortest bond (to Se)", "isotope": "63Cu", "quadrupole_coupling_size_MHz": 9.11, "highest_NQR_line_MHz": 4.55}, "Ta": {"Vzz_1e21_V_per_m2": 3.58, "asymmetry": 0.52, "isotope": "181Ta", "quadrupole_coupling_size_MHz": 274, "highest_NQR_line_MHz": 57.2}, "Te": {"Vzz_1e21_V_per_m2": -9.23, "asymmetry": 0.11}, "Se": {"Vzz_1e21_V_per_m2": -9.18, "asymmetry": 0.02}}}, "ground_state": {"method": "r²SCAN+rVV10", "program": "dft", "energy_above_hull_meV_per_atom": 2, "magnetic_order": "none"}, "notes_on_the_results": {"notes": ["By Löwdin's projections, Cu1's d orbitals hold 9.76 electrons, and dxy + dx²−y² − (dxz + dyz)/2 − dz² is +0.03, with z along the axis of Vzz; Cu2's d orbitals hold 9.76 electrons, and dxy + dx²−y² − (dxz + dyz)/2 − dz² is +0.03, with z along the axis of Vzz. These counts move charge from anions to cations, so they compare only between sites with like neighbours, and to about 0.03 electron. A positive imbalance makes Vzz more positive, but uneven p orbitals, which aren't counted, often outweigh it."]}, "run_times": {"this_property": ["r²SCAN+rVV10 single point with electric field gradients (8 atoms, 200 k-points): 35 s on 4 vCPUs (AMD EPYC).", "r²SCAN+rVV10 single point (8 atoms, 200 k-points): 45 s on 4 vCPUs (AMD EPYC).", "Together these used 5.3 vCPU-minutes."]}}